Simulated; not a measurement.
{"formula": "Y5AsTe5", "space_group": "C2/m", "property": "relaxed structure and formation energy", "method": {"name": "r²SCAN+rVV10", "program": "dft"}, "notes": ["The values with spin–orbit coupling rest on a further run, with no atom moved. All the others leave it out.", "The hull is built from a list of measured and predicted phases of these elements, in the same method. Most of those were relaxed by a learned potential and then loosely by DFT, which in a few left the potential's cell as it was.", "In our tests the cohesive energies of 22 transition metals missed by 0.4 eV per atom on average, and a compound carries its elements' errors in proportion.", "The states at the Fermi level are averaged over about 0.1 eV.", "A label such as Y1 counts that element's sites, in the structure's order.", "The formation energy is relative to hcp Y (ferromagnetic in r²SCAN+rVV10, unlike the real metal; the moments lower that metal by about 40 meV per Y atom), grey As and trigonal Te.", "Our list of phases has no other structure of this formula, so none was compared."], "structure": {"cell": {"a": 13.554, "b": 6.076, "c": 8.534, "beta": 108.67}, "sites": [["Y", "2a", 0, 0, 0], ["Y", "4i", 0.3424, 0, 0.16], ["Y", "4i", 0.3438, 0, 0.6815], ["As", "2b", 0, 0.5, 0], ["Te", "2d", 0, 0.5, 0.5], ["Te", "4i", 0.1694, 0, 0.337], ["Te", "4i", 0.1635, 0, 0.824]], "relaxed_in": "r²SCAN+rVV10", "before_relaxation": {"source": "a guess, made by putting other elements into a known structure and scaling its cell", "space_group": "C2/m", "cell": {"a": 13.632, "b": 6.141, "c": 8.62, "beta": 108.44}, "sites": [["Y", "2a", 0, 0, 0], ["Y", "4i", 0.336, 0, 0.168], ["Y", "4i", 0.3371, 0, 0.6684], ["As", "2b", 0, 0.5, 0], ["Te", "2d", 0, 0.5, 0.5], ["Te", "4i", 0.1645, 0, 0.3371], ["Te", "4i", 0.1654, 0, 0.828]]}}, "values": {"formation_energy_eV_per_atom": -1.703, "energy_above_hull_meV_per_atom": 17, "cohesive_energy_eV_per_atom": 5.09, "band_gap_eV": 0.0, "states_at_fermi_level_per_eV_per_atom": 0.33, "unenhanced_sommerfeld_coefficient_mJ_per_K2_per_mol_of_atoms": 0.79, "density_g_per_cm3": 5.77, "volume_Å3_per_atom": 30.26, "magnetic_order": "none", "formation_energy_with_spin_orbit_eV_per_atom": -1.695, "band_gap_with_spin_orbit_eV": 0.0, "states_at_fermi_level_with_spin_orbit_per_eV_per_atom": 0.33, "dimensions_of_bonding": 3, "is_polar": false, "nearest_neighbours_Å": {"Y–As": 2.86, "Y–Te": 3.0}, "neighbours": {"Y1": "2 As at 3.04 Å and 4 Te at 3.05 Å [YAs₂Te₄ octahedron]", "Y2 and Y3": "1 As at 2.86 to 2.88 Å and 5 Te at 3.00 to 3.17 Å [YAsTe₅ octahedron, angles 85 to 94°]", "As": "6 Y (2 at 2.86, 2 at 2.88 and 2 at 3.04 Å)", "Te1": "4 Y at 3.00 Å", "Te2": "5 Y at 3.04 to 3.17 Å", "Te3": "5 Y at 3.04 to 3.11 Å"}, "lowest_mixture_of_other_formulas": [{"formula": "Y3Te4", "space_group": "C2/m", "share_of_atoms": 0.636, "formation_energy_eV_per_atom": -1.682, "structure_is_by_analogy": true}, {"formula": "Y2AsTe", "space_group": "P6_3/mmc", "share_of_atoms": 0.364, "formation_energy_eV_per_atom": -1.787, "structure_is_by_analogy": true}], "energy_above_that_mixture_meV_per_atom": 17}, "notes_on_the_results": {"notes": ["DFT reaches this structure both by itself and after a learned potential has taken the relaxation's first steps. No distortion of lower symmetry was looked for, except any that an order of spins or orbitals brings, so the crystal may be unstable against one.", "Through its 2 As and 4 Te, Y1 shares edges with 10 Y, and corners with 6 Y (Y–As/Te–Y 174 to 180°). Through its 1 As and 5 Te, Y2 shares edges with 10 Y, and corners with 4 Y (Y–As/Te–Y 173 to 180°). Through its 1 As and 5 Te, Y3 shares edges with 9 Y, and corners with 6 Y (Y–As/Te–Y 173 to 180°).", "No lower state came from starting with parallel spins."], "on_the_method": {"known_error": "On compounds with a large volume per atom in our tests, it missed measured formation enthalpies by 0.06 eV per atom and volumes by 1.7% on average. Its competing phases and elements may have used any of our builds. Put on one zero, their energies agreed within 0.13 meV per atom in nine of ten, but about one magnetic run in fifty ended in another state."}}, "run_times": {"relaxation_and_ground_state": ["The learned potential PET-MAD, first guess at the structure, which DFT may not use (11 atoms): 12 s on 4 vCPUs (AMD EPYC).", "r²SCAN+rVV10 single point, 2 runs (11 atoms, 30 k-points, spin-polarised): 21 s each on 4 vCPUs (AMD EPYC).", "r²SCAN+rVV10 single point, 4 runs (11 atoms): from 6 s (108 k-points, light settings) to 12 s (288 k-points) on 16 vCPUs (AMD EPYC), summing to 40 s.", "r²SCAN+rVV10 relaxation, 2 runs (11 atoms, 5 steps): 13 s (50 k-points) and 16 s (120 k-points) on 16 vCPUs (AMD EPYC).", "r²SCAN+rVV10 single point with band energies (11 atoms, 135 k-points, bands at 196 k-points): 21 s on 16 vCPUs (AMD EPYC).", "r²SCAN+rVV10 single point with density of states (11 atoms, 60 k-points, 480-point k-mesh for the density of states): 14 s on 16 vCPUs (AMD EPYC).", "r²SCAN+rVV10+SOC single point with density of states (11 atoms, 60 k-points, 480-point k-mesh for the density of states): 48 s on 16 vCPUs (AMD EPYC).", "Together these used 44 vCPU-minutes."]}}